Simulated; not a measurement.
{"formula": "Be2GeSiAs4", "space_group": "I-4", "property": "point defect", "of": {"defect": "P on Si's site"}, "method": {"name": "r²SCAN supercell at one k-point, searched from several starting structures in PBEsol, corrected for its size, and set against HSE06's band edges", "program": "VASP 6.6.1, with our DFT code for the band edges and the permittivity, and pydefect 0.10.1 for the correction", "known_error": "Twenty donors' levels were 0.15 eV from measured ones on average, but the seven deeper than 0.1 eV were 0.4 off and the worst 1.4; formation energies were 0.5 eV off for Schottky and Frenkel pairs, nearly all in halides, and a like calculation of neutral oxygen vacancies was 0.8 eV off."}, "notes": ["Charges from +1 to −1 were calculated, in a supercell of 48 atoms whose images lie 10.0 Å apart. There, at one mean-value k-point, away from Γ, VASP relaxed eleven defect structures with PBEsol, and then, with r²SCAN, the best at each charge that the defect held. A relaxation stops, often at its first step in the second functional, once it is predicted to gain under 4 meV more in the first or 8 meV in the second, and that gain is counted. One that runs out of steps may have up to 50 meV left. The size correction (after Kumagai and Oba) uses a static permittivity of 11.3 to 11.6 by axis.", "Only the nearest neighbours are listed, so longer bonds may be left out."], "caution": "Some of these results are doubtful; see the notes after them.", "values": {"host_band_gap_eV": 1.26, "stable_charges": [1, 0], "transition_levels": [{"charges": "+1/0", "above_valence_band_eV": 1.22, "below_conduction_band_eV": 0.03, "kind": "shallow donor"}], "formation_energy_with_fermi_level_at_valence_band_top_eV": {"+1": 0.32, "0": 1.54}, "formation_energy_with_fermi_level_in_mid_gap_eV": 0.95, "growth_for_these_energies": {"favours_the_defect": "most", "chemical_potentials_from_elements_at_0_K_eV": {"P": -0.31, "Si": -0.47}, "in_equilibrium_with": ["elemental As", "solid BeSiAs₂ from the Materials Project", "solid BeAs₂ (structure by analogy)", "solid BeSiP₂ from the Materials Project"]}}, "structure": {"cell": {"a": 5.367, "c": 10.745}, "sites": [["Be", "2a", 0, 0, 0], ["Be", "2c", 0, 0.5, 0.25], ["Ge", "2b", 0, 0, 0.5], ["Si", "2d", 0, 0.5, 0.75], ["As", "8g", 0.2274, 0.2441, 0.1273]], "relaxed_in": "r²SCAN", "starting_structure": "a calculated one from the Open Quantum Materials Database"}, "ground_state": {"method": "r²SCAN", "program": "our DFT code", "energy_above_hull_meV_per_atom": 0, "magnetic_order": "none"}, "notes_on_the_results": {"notes": ["Aligned by the mean electrostatic potential, HSE06's valence-band top lies 0.21 eV below r²SCAN's, and its conduction-band bottom 0.17 eV above r²SCAN's, whose gap is 0.87 eV with the supercell's settings. Unless it is said below, a deep level stays put while those edges move, so its depth changes by that edge's shift.", "The level (+1/0) is shallow: no deeper state of its electron was found by a search that began in PBEsol, and a hydrogen-like model with a calculated band mass of 0.32 free-electron masses binds it by roughly 0.034 eV.", "At a charge of +1, it has 4 As at 2.36 Å, where Si had 4 As at 2.37 Å.", "With the Fermi level at the valence-band top, the formation energy is 3.17 eV at a charge of −1. By these runs that charge is never stable, and in a larger cell the defect may not keep it.", "The remaining notes are on the crystal's structure and ground state.", "At its size, the gap in r²SCAN is typically 20 to 40% too narrow, by our tests, and can be under half the real one."]}, "run_times": {"this_property": ["Our DFT code, r²SCAN single point (8 atoms, 75 k-points): 5 s on 4 vCPUs (AMD EPYC).", "Our DFT code, HSE06 single point with band energies (8 atoms, 5×5×5 k-mesh, bands at 2 k-points): 59 s on 16 vCPUs (AMD EPYC).", "Our DFT code, r²SCAN single point with band energies (8 atoms, 128 k-points, bands at 4 k-points): 10 s on 4 vCPUs (AMD EPYC).", "Our DFT code, r²SCAN DFPT Γ-point phonons, permittivity and Born charges with their ground state (8 atoms, 128 k-points, 432-point k-mesh for the density and further k-points of its own for the field's response): 75 s on 16 vCPUs (AMD EPYC).", "pydefect, finite-size charge corrections, 12 runs: 2 to 3 s each on 4 vCPUs (AMD EPYC), summing to 25 s.", "Its runs, timed or not, include those on the perfect crystal, and any on an element, but not those behind its hull of competing phases."]}}